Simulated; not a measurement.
{"formula": "AgScSnTe3", "space_group": "Cmcm", "property": "band gap", "method": {"name": "HSE06, without phonons or spin–orbit coupling, but for the values that name the coupling", "program": "our DFT code", "known_error": "In our tests on 80 compounds of Cu or Ag, HSE06 missed the measured gap by 0.35 eV on average, and was usually too narrow."}, "notes": ["The change that spin–orbit coupling makes to the gap is from HSE06 made self-consistent with it.", "Coordinates of k are in the reciprocal axes of the conventional cell."], "structure": {"cell": {"a": 4.224, "b": 14.292, "c": 10.893}, "sites": [["Ag", "4c", 0, 0.471, 0.25], ["Sc", "4a", 0, 0, 0], ["Sn", "4c", 0, 0.7673, 0.25], ["Te", "4c", 0, 0.096, 0.25], ["Te", "8f", 0, 0.3575, 0.0485]], "relaxed_in": "r²SCAN+rVV10", "starting_structure": "a calculated one from the Open Quantum Materials Database"}, "values": {"band_gap_eV": 0.47, "gap_type": "indirect", "valence_top_at": "zone-boundary point k = (0, 1, 0)", "conduction_bottom_at": "zone-boundary point k = (0.5, 0.5, 0)", "least_direct_gap_eV": 1.28, "least_direct_gap_at": "zone-boundary point k = (0, 1, 0)", "band_gap_with_spin_orbit_eV": 0.26, "least_direct_gap_with_spin_orbit_eV": 1.08}, "ground_state": {"method": "r²SCAN+rVV10", "program": "our DFT code", "energy_above_hull_meV_per_atom": 80, "band_gap_eV": 0.18, "band_gap_with_spin_orbit_eV": 0.0, "magnetic_order": "none"}, "repeats": [{"of": "relaxation and ground state", "report": ["VASP relaxed AgScSnTe₃ again in r²SCAN+rVV10, from our DFT code's structure but with its own starting spins, with VASP's own PAW files and energies of the elements. Our DFT code's values are in brackets.", "It has space group Cmcm, with a = 4.228 Å (4.224 Å), b = 14.310 Å (14.292 Å), c = 10.914 Å (10.893 Å), and no atom shifted by more than 0.006 Å within the cell.", "Formation energy: −0.637 eV per atom (−0.638).", "Volume: 27.52 Å³ per atom (27.40).", "Gap in HSE06: 0.48 eV (0.47).", "Gap in r²SCAN+rVV10: 0.19 eV (0.18).", "For the gap, VASP ran HSE06 on a coarse k-mesh. Its gap is corrected by the change in our DFT code's from that mesh to the ground state's, which is −0.03 eV."], "run_times": {"this_calculation": ["The learned potential PET-OMat, finite-difference Hessian to precondition DFT's relaxation, 2 runs (12 atoms): 10 to 11 s each on 4 vCPUs (Intel Xeon).", "Our DFT code, HSE06 single point with band energies (12 atoms, 6 k-points, bands at 2 k-points): 12 s on 16 vCPUs (AMD EPYC)."]}}], "run_times": {"this_property": ["Our DFT code, HSE06 single point with band energies, 2 runs (12 atoms): 19 s (12 k-points, bands at 1 k-point) and 46 s (81 k-points, bands at 8 k-points) on 16 vCPUs (AMD EPYC).", "Our DFT code, HSE06 single point (12 atoms, 81 k-points): 35 s on 16 vCPUs (AMD EPYC).", "Our DFT code, HSE06+SOC single point with band energies (12 atoms, 12 k-points, bands at 1 k-point): 70 s on 32 vCPUs (AMD EPYC).", "Together these used 64 vCPU-minutes."]}}